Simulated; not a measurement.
{"formula": "Mg2Cu3Si", "space_group": "P6_3/mmc", "property": "plasma frequency and Fermi velocity", "method": {"name": "r²SCAN", "program": "The DFT code and BoltzTraP2 26.3.1", "known_error": "In our tests on 28 metals, its plasma frequencies missed the measured ones by 13% in the median and were mostly too high, most of all in the magnets Fe and FeSn, at 1.7 and 2.6 times the measured."}, "notes": ["BoltzTraP2 interpolated the bands from 630 irreducible k-points. The sums over the Fermi surface are at 300 K, without spin–orbit coupling. The plasma frequency is Drude's, unscreened. All electrons are taken to have one mean free path λ, which isn't calculated. Correlations that make electrons heavier are left out."], "structure": {"cell": {"a": 4.977, "c": 7.821}, "sites": [["Mg", "4f", "1/3", "2/3", 0.0607], ["Cu", "6h", 0.8316, 0.6632, 0.25], ["Si", "2a", 0, 0, 0]], "relaxed_in": "r²SCAN", "starting_structure": "a calculated one from the Materials Project"}, "values": {"plasma_frequency_eV": 5.32, "rms_fermi_velocity_1e5_m_per_s": 8.48, "resistivity_times_mean_free_path_1e-16_ohm_m2": 15.0, "lowest_plasma_frequency_eV": 4.58, "highest_plasma_frequency_eV": 6.57, "resistivity_times_mean_free_path_along_best_axis_1e-16_ohm_m2": 9.74, "resistivity_times_mean_free_path_along_worst_axis_1e-16_ohm_m2": 20.6}, "ground_state": {"method": "r²SCAN", "program": "dft", "energy_above_hull_meV_per_atom": 0, "magnetic_order": "none"}, "notes_on_the_results": {"notes": ["The plasma frequency is 4.58 eV in the ab plane and 6.57 along c, with a root mean square of 5.32.", "The resistivity times λ is 20.6 × 10⁻¹⁶ Ω m² in the ab plane and 9.74 along c, with a harmonic mean of 15.0."]}, "run_times": {"this_property": ["r²SCAN single point with band energies (12 atoms, 320 k-points, bands at 56 k-points): 15 s on 4 vCPUs (AMD EPYC).", "r²SCAN single point with band energies, 6 runs (12 atoms, 320 k-points): from 10 s (bands at 105 k-points) to 17 s (bands at 630 k-points) on 16 vCPUs, summing to 79 s.", "BoltzTraP2, band interpolation and Boltzmann transport, 4 runs (12 atoms, 5 bands): from 9 s (56 irreducible k-points) to 17 s (630 irreducible k-points) on 4 vCPUs (AMD EPYC), summing to 53 s.", "Together these used 26 vCPU-minutes."]}}